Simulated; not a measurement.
{"formula": "BiGeSbO6", "space_group": "P312", "property": "lattice thermal conductivity", "of": {"temperature_K": 300}, "method": {"name": "the phonons' Boltzmann equation with three-phonon, four-phonon and isotope scattering, and wave-like tunnelling between branches, on forces from r²SCAN", "program": "The DFT code, phono3py 4.13 and FourPhonon 1.3, with our own scripts for the force constants", "known_error": "In our test of r²SCAN near 300 K on 44 crystals that are bonded in three dimensions, it lay typically 13% above single crystals' measured values and 50% above polycrystals', and one in ten was off by a factor of 2."}, "notes": ["The crystal is taken as perfectly ordered, and any mixing of its elements on one kind of site, as in a solid solution, would usually lower the conductivity, and greatly if their masses differ widely.", "The conductivity is a mean over directions, for the perfect lattice as it is at 0 K, whether or not that survives to this temperature.", "The force constants were fitted to the forces in 158 randomly displaced supercells, with Born charges found by perturbation theory with r²SCAN.", "The strongest bonds set the cubic forces' share, which says little of a loosely held atom.", "The carriers' medians are weighted by the heat that each mode carries, and that of the free path needn't be the product of the other two. These medians follow whichever modes still carry the heat, so more scattering can raise them.", "Branches are counted from the lowest at each wavevector.", "The phonons' mesh has 1,331 wavevectors, and a listed mode's share of the heat is that of all its equivalent wavevectors together. The modes nearest Γ also stand for the longer waves that the mesh misses, so their shares, and those of the lowest frequencies, depend on the mesh.", "Tunnelling between branches is in the conductivity, and is left out of the shares of the heat and of the medians.", "Wavevectors q are in the reciprocal axes of the conventional cell.", "The vibrations are calculated without spin–orbit coupling, which can shift them with such heavy atoms.", "The remaining notes are on the crystal's structure and ground state.", "With spin–orbit coupling a gap in r²SCAN is usually too narrow, so it needn't be nearer the real one than the gap without."], "values": {"conductivity_W_per_m_K": 6.3, "conductivity_by_axis_W_per_m_K": {"a": 7.0, "b": 7.0, "c": 4.9}, "isotopically_pure_conductivity_W_per_m_K": 6.4, "conductivity_in_100_nm_grains_W_per_m_K": 4.6, "conductivity_by_axis_within_one_100_nm_grain_W_per_m_K": {"a": 5.2, "b": 5.2, "c": 3.6}, "frequency_below_which_heat_is_carried_in_100_nm_grains_cm-1": {"50%": 101, "90%": 350}, "percent_of_heat_by_the_lowest_three_branches_in_100_nm_grains": 47, "lattice_thermal_diffusivity_mm2_per_s": 2.6, "isochoric_heat_capacity_MJ_per_m3_K": 2.43, "heat_carriers": {"median_free_path_nm": 19, "median_speed_km_per_s": 2.5, "median_lifetime_ps": 9.2, "percent_of_heat_capacity_that_carries_half_the_heat": 2.1}, "frequency_below_which_heat_is_carried_cm-1": {"50%": 70, "90%": 311}, "percent_of_heat_by_frequency_cm-1": {"0 to 50": 34, "50 to 100": 28, "100 to 150": 12, "150 to 200": 7, "200 to 250": 3, "250 to 300": 4, "300 to 350": 5, "350 to 400": 1, "400 to 450": 1, "over 450": 5}, "percent_of_heat_by_branch": {"1": 23, "2": 18, "3": 19, "4": 8, "5": 3, "6": 4, "7 to 27": 25}, "modes_that_carry_the_most_heat": [{"branch": 3, "at": "q = (1/11, 0, 0)", "equivalent_wavevectors": 6, "frequency_cm-1": 44, "speed_km_per_s": 6.2, "lifetime_ps": 28, "percent_of_heat": 5.4}, {"branch": 1, "at": "q = (1/11, 0, 1/11)", "equivalent_wavevectors": 12, "frequency_cm-1": 27, "speed_km_per_s": 3.2, "lifetime_ps": 62, "percent_of_heat": 5.3}, {"branch": 2, "at": "q = (1/11, 0, 1/11)", "equivalent_wavevectors": 12, "frequency_cm-1": 29, "speed_km_per_s": 3.2, "lifetime_ps": 42, "percent_of_heat": 3.7}, {"branch": 1, "at": "q = (1/11, 0, 0)", "equivalent_wavevectors": 6, "frequency_cm-1": 18, "speed_km_per_s": 2.5, "lifetime_ps": 100, "percent_of_heat": 3.2}, {"branch": 3, "at": "q = (1/11, 0, 1/11)", "equivalent_wavevectors": 12, "frequency_cm-1": 52, "speed_km_per_s": 5.5, "lifetime_ps": 12, "percent_of_heat": 3.1}, {"branch": 2, "at": "q = (1/11, 0, 0)", "equivalent_wavevectors": 6, "frequency_cm-1": 25, "speed_km_per_s": 3.5, "lifetime_ps": 32, "percent_of_heat": 2.0}, {"branch": 3, "at": "q = (0, 0, 1/11)", "equivalent_wavevectors": 2, "frequency_cm-1": 30, "speed_km_per_s": 4.9, "lifetime_ps": 45, "percent_of_heat": 1.7}, {"branch": 1, "at": "q = (1/11, 0, 2/11)", "equivalent_wavevectors": 12, "frequency_cm-1": 37, "speed_km_per_s": 2.6, "lifetime_ps": 28, "percent_of_heat": 1.2}], "heat_capacity_weighted_anharmonic_linewidth_percent_of_frequency": 1.4, "cubic_forces_at_classical_thermal_displacements_percent_of_harmonic": 14, "four_phonon_percent_of_heat_carrying_phonons_scattering": 9, "tunnelling_percent_of_conductivity": 4}, "structure": {"cell": {"a": 5.139, "c": 5.016}, "sites": [["Bi", "1a", 0, 0, 0], ["Ge", "1d", "1/3", "2/3", 0.5], ["Sb", "1f", "2/3", "1/3", 0.5], ["O", "6l", 0.0118, 0.3778, 0.2868]], "relaxed_in": "r²SCAN", "starting_structure": "a calculated one, made by putting other elements into a structure from the Materials Project or the Crystallography Open Database and relaxing it with the learned potential PET-OMat"}, "ground_state": {"method": "r²SCAN", "program": "dft", "energy_above_hull_meV_per_atom": 4, "magnetic_order": "none"}, "notes_on_the_results": {"notes": ["The conductivity would be 10% higher without four-phonon scattering, and 1% lower in the relaxation-time approximation.", "Our own correction for the longest sound waves, which phono3py's mesh samples poorly, gives 10% of the conductivity.", "The grains' walls are taken to scatter every phonon. The conductivity in grains includes 0.27 W/(m K) of tunnelling, which was calculated again with the walls' scattering added to the modes' widths. The values by axis within one grain include tunnelling.", "Tunnelling isn't calculated again for the mean values without four-phonon scattering and with one isotope of each element, but is held at 0.26 W/(m K).", "By the fitted force constants, the lowest optical mode at Γ is 102 cm⁻¹, moving the atoms mostly perpendicular to c, with 58% of its kinetic energy on Bi, 17% on Sb and 16% on O; and the lowest mode of the waves that double the cell, at L, is 50 cm⁻¹, moving the atoms mostly perpendicular to c, with 64% of its kinetic energy on Bi, 17% on Sb and 10% on O. A mode can be low because its atoms are heavy, so these shares needn't show which atom is held most loosely.", "A separate calculation of its harmonic spectrum, by frozen waves, found no imaginary mode at its own wavevectors.", "The remaining notes are on the crystal's structure and ground state.", "Without spin–orbit coupling, a wide gap in r²SCAN of an oxide of Bi is typically within about 10% of the measured edge of absorption."]}, "run_times": {"this_property": ["Drawing of randomly displaced supercells: 1 s on 4 vCPUs (Intel Xeon).", "r²SCAN single point, 148 runs: from 9 s (27 atoms, 2×2×2 k-mesh) to 28 s (45 atoms, 2×2×2 k-mesh) on 4 vCPUs (AMD EPYC), summing to 42 min.", "r²SCAN single point, 14 runs (45 atoms, 12 k-points): 8 to 10 s each on 16 vCPUs (AMD EPYC), summing to 2.1 min.", "r²SCAN DFPT permittivity and Born charges with their ground state (9 atoms, 96 k-points, further k-points of its own for the field's response): 29 s on 4 vCPUs (AMD EPYC).", "phono3py and FourPhonon, phonon Boltzmann transport with three-phonon scattering and randomly sampled four-phonon processes, after a fit of force constants to given forces (9 atoms, 1,331 three-phonon q-points): 4.9 min on 16 vCPUs (AMD EPYC).", "Together these used 4.7 vCPU-hours."]}}